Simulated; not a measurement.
{"formula": "NiNb2O6", "space_group": "Pbcn", "property": "each d shell's own U and V, and the gap and moments with them", "method": {"name": "linear response for U and V in r²SCAN, starting from the crystal as relaxed in r²SCAN+U (U = 2.4 eV on Ni)", "program": "dft", "settings": {"element": "Ni"}, "run_in": "r²SCAN+U+V", "as_run": ["The DFT code calculated U and V by linear response in r²SCAN, from small finite shifts of the levels, in the ground state's magnetic order and with no atom moved, and repeated that until they were self-consistent."], "by_quantity": ["band gap, spin moment of Ni: r²SCAN with its own U and V"], "in_general": "U, the repulsion within a d shell, and V, that with the ligands' p shells, come from their occupations' response to shifted levels, self-consistently in r²SCAN, on the ground state's structure and magnetic order. A U belongs to its functional and orbitals, here the 2+ ions'. Gaps missed measured ones by 0.4 eV on average in chlorides, bromides and chalcogenides, and 1 in oxides. MnF₂'s is over 3 eV too narrow. The DFT code calculates the states, their responses and each U and V. Our own scripts take means, gaps and orbitals' shares from its outputs, and the middle of any V that it gives only as a range.", "caveats": ["U and V are calculated, but the orbitals on which they act were chosen here partly for giving gaps nearer to some measured ones, perhaps including this crystal's."]}, "notes": ["The DFT code calculated U and V by linear response in r²SCAN, from small finite shifts of the levels, in the ground state's magnetic order and with no atom moved, and repeated that until they were self-consistent."], "values": {"mean_U_by_linear_response_in_r²SCAN_in_eV": 7.78, "mean_V_to_the_ligands_by_linear_response_in_r²SCAN_in_eV": 1.15, "band_gap_by_r²SCAN+U+V_in_eV": 4.63, "band_gap_by_r²SCAN+U_with_its_own_U_and_no_V_in_eV": 4.23, "largest_moment_of_an_atom_by_r²SCAN+U+V_in_μB": 1.77}, "structure": {"cell": {"a": 14.085, "b": 5.701, "c": 5.021}, "sites": [["Ni", "4c", 0, 0.1546, 0.25], ["Nb", "8d", 0.1589, 0.3173, 0.7456], ["O", "8d", 0.0787, 0.1155, 0.9109], ["O", "8d", 0.0945, 0.3929, 0.4214], ["O", "8d", 0.2442, 0.3763, 0.0751]], "relaxed_in": "r²SCAN+U (U = 2.4 eV on Ni)", "starting_structure": "a measured one from the Crystallography Open Database"}, "notes_on_the_results": {"notes": ["U: Nb 4.07 and Ni 7.78 eV. V: Nb–O 1.18 eV at 1.81 Å and 0.89 eV at 2.29 Å, with 1.03 to 1.21 eV at lengths between; Ni–O 1.15 eV at 2.04 to 2.09 Å.", "Raising the d levels of one Ni atom drives electrons out of its shell at 0.0355 per eV with the potential held, and at 0.0284 once the other electrons have responded. U is roughly the difference of those two rates' reciprocals.", "Occupations of the natural d orbitals, out of 1: Ni, 8.13 electrons, majority 1.00 × 5 and minority 1.00 × 3, 0.08 × 2; Nb, 2.68 electrons, 0.34, 0.32, 0.25, 0.23, 0.20 of each spin.", "Band gap: U and V give 4.63 eV, the same U alone gives 4.23 eV, and plain r²SCAN gives 2.46 eV.", "Moments within atomic spheres, with U and V, with the same U alone and with neither, in turn: Ni 1.77, 1.79 and 1.65 μB.", "Within 0.3 eV of the k-mesh's band edges, the valence band is 92% O p and 5% Ni d, and the conduction band 79% Nb d, 14% O p and 4% Ni d. Here d is counted on the 2+ ions' orbitals. So large a U sinks the filled d levels too far: the top came out mostly O p even in oxides whose real top is a 3d shell's, such as LiCoO₂, so this can't show whether the real top is d or p.", "The valence band's top has the majority spin, by 0.16 eV, and the conduction band's bottom has the minority spin, by 0.12 eV."]}, "run_times": {"this_calculation": ["r²SCAN+U+V self-consistent Hubbard parameters by finite-difference linear response in the cell and a supercell, with ground states and bands (288 atoms, 2 k-points, spin-polarised): 19 h on 60 vCPUs (Intel Xeon)."]}}